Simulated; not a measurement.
{"formula": "RuAs", "space_group": "Pnma", "property": "Bader charges", "method": {"name": "r²SCAN, with Bader's analysis of the density", "program": "our DFT code", "known_error": "In our tests on over 100 crystals, our DFT code's and VASP's mean charges of an element differed by 0.01 e in the median, and by about 0.3 e at most, in perchlorates, where our DFT code's match a calculation with all the electrons."}, "notes": ["A Bader charge is not an oxidation state: in a salt it's usually smaller, and in an alloy it also counts how the atoms share the space.", "Our own script averages the atoms' charges, and gives any maximum of the density on a bond between two like atoms of a non-metal or metalloid to those atoms.", "Electrons between the atoms, as in an electride, count as an atom's unless the density has a maximum there.", "The remaining notes are on the crystal's structure and ground state.", "r²SCAN can give a metal moments that are too large, or that the real one lacks, and can choose the wrong order."], "caution": "The crystal's structure or ground state is in some doubt; see the notes after the results.", "values": {"mean_charges_e": {"Ru": 0.05, "As": -0.05}, "mean_basin_volumes_Å3": {"Ru": 15.1, "As": 15.3}}, "structure": {"cell": {"a": 5.735, "b": 3.345, "c": 6.346}, "sites": [["Ru", "4c", 0.0028, 0.25, 0.2044], ["As", "4c", 0.3037, 0.25, 0.9304]], "relaxed_in": "r²SCAN", "starting_structure": "a calculated one from the Materials Project"}, "ground_state": {"method": "r²SCAN", "program": "our DFT code", "energy_above_hull_meV_per_atom": 32, "magnetic_order": "antiferromagnetic"}, "notes_on_the_results": {"notes": ["The remaining notes are on the crystal's structure and ground state.", "The ground state leaves out spin–orbit coupling, which is strong on Ru, and can change or remove the moments, and with them the order and any gap."]}, "run_times": {"this_property": ["Our DFT code, r²SCAN single point with Bader charges (8 atoms, 756 k-points, spin-polarised): 53 s on 16 vCPUs (AMD EPYC)."]}}